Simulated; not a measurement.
{"formula": "LaCuAgSi2", "space_group": "I-4m2", "property": "electric field gradients and quadrupole couplings", "method": {"name": "r²SCAN", "program": "dft", "known_error": "In our tests on 74 crystals, 83 quadrupole couplings of various elements lay typically 10% from the measured ones, and within 25% four times in five, though small ones can be far off."}, "notes": ["The gradients are for atoms at rest. Vzz is the tensor's principal value of largest size. A coupling is the size of eQVzz/h, for the isotope's tabulated quadrupole moment Q (Stone, IAEA, INDC(NDS)-0833, 2021)."], "caution": "Some of these results are doubtful; see the notes after them.", "structure": {"cell": {"a": 4.238, "c": 10.276}, "sites": [["La", "2a", 0, 0, 0], ["Cu", "2c", 0, 0.5, 0.25], ["Ag", "2d", 0, 0.5, 0.75], ["Si", "4e", 0, 0, 0.384]], "relaxed_in": "r²SCAN", "starting_structure": "a calculated one from the Open Quantum Materials Database"}, "values": {"sites": {"La": {"Vzz_1e21_V_per_m2": 3.33, "asymmetry": 0.0, "isotope": "139La", "quadrupole_coupling_size_MHz": 16.6, "highest_NQR_line_MHz": 3.56}, "Cu": {"Vzz_1e21_V_per_m2": -1.33, "asymmetry": 0.0, "Vzz_axis": "along c", "isotope": "63Cu", "quadrupole_coupling_size_MHz": 7.09, "highest_NQR_line_MHz": 3.55}, "Ag": {"Vzz_1e21_V_per_m2": -3.78, "asymmetry": 0.0}, "Si": {"Vzz_1e21_V_per_m2": 1.59, "asymmetry": 0.0}}}, "ground_state": {"method": "r²SCAN", "program": "dft", "energy_above_hull_meV_per_atom": 35, "magnetic_order": "none"}, "notes_on_the_results": {"notes": ["By Löwdin's projections, Cu's d orbitals hold 9.71 electrons, and dxy + dx²−y² − (dxz + dyz)/2 − dz² is +0.03, with z along the axis of Vzz. These counts move charge from anions to cations, so they compare only between sites with like neighbours, and to about 0.03 electron. A positive imbalance makes Vzz more positive, but uneven p orbitals, which aren't counted, often outweigh it.", "At La, Ag and Si, a coarser mesh of k-points may change the gradient by up to a quarter, or by 0.04 × 10²¹ V/m² where it is small."]}, "run_times": {"this_property": ["r²SCAN single point with electric field gradients, 2 runs (5 atoms): 26 s (2,025 k-points) and 31 s (4,608 k-points) on 4 vCPUs.", "r²SCAN single point (5 atoms, 972 k-points): 19 s on 4 vCPUs (AMD EPYC).", "Together these used 5.1 vCPU-minutes."]}}